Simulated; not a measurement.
{"formula": "YRhPdGe2", "space_group": "P4/nmm", "property": "optical response and colour of a metal", "method": {"name": "r²SCAN", "program": "dft", "known_error": "In our tests on 21 metals, its reflectance near 633 nm missed the measured one by 4 percentage points in the median, but by 19 to 28 in copper, TiN and AuAl₂, and in an earlier test by 38 in VN."}, "notes": ["The spectrum is that of independent particles, without local fields or spin–orbit coupling. The free electrons' damping isn't calculated, but taken as 0.1 eV. The transitions between bands are smeared by 0.1 eV, and their lifetimes, which would smooth peaks and dips, are left out.", "A reflectance is a flat surface's at normal incidence, and the colour is that of its mirror reflection in daylight. They and ε are means over polarisations. The film is free-standing and has that mean ε, and the sunlight is AM1.5G. The sphere is far smaller than the wavelength, and a value for a range is a mean over photon energy.", "The lowest plasmon is taken as the first energy at which ε₁ rises through zero with an ε₂ under 2, or under 5 if that zero is sharp. The strongest peak of energy loss can lie far higher. Over 8 eV ε₁ often grazes zero, so the plasmon can be many eV wide, and another zero could have counted. Its energy hasn't been tested against measurement."], "structure": {"origin_choice": 2, "cell": {"a": 4.129, "c": 10.487}, "sites": [["Y", "2c", 0.25, 0.25, 0.2461], ["Rh", "2a", 0.75, 0.25, 0], ["Pd", "2c", 0.25, 0.25, 0.641], ["Ge", "2b", 0.75, 0.25, 0.5], ["Ge", "2c", 0.25, 0.25, 0.8733]], "relaxed_in": "r²SCAN", "starting_structure": "a guess, made by putting other elements into another crystal's structure, and relaxing or resizing it with learned potentials"}, "values": {"unscreened_plasma_energy_of_free_electrons_eV": 4.52, "least_unscreened_plasma_energy_over_polarisations_eV": 3.48, "polarisation_of_plasmon_and_onset": "across c", "lowest_plasmon_eV": 15.39, "interband_onset_eV": null, "reflectance_percent": {"450 nm": 45, "550 nm": 49, "633 nm": 55, "650 nm": 57}, "permittivity_at_633_nm": {"ε1": -4.9, "ε2": 15}, "interband_ε2": {"0.5 eV": 38, "0.75 eV": 42, "1 eV": 35, "1.25 eV": 27, "1.5 eV": 24, "2 eV": 14, "3 eV": 10, "5 eV": 8.0}, "plasmonic_quality_−ε1/ε2_at_633_nm": 0.34, "colour_CIELAB": {"L*": 76, "a*": 2, "b*": 5, "C*": 5}, "sunlight_absorbed_by_an_opaque_piece_percent": 41, "daylight_through_a_10_nm_film_percent": 33, "width_of_hyperbolic_range_eV": 0.0, "absorption_of_a_small_sphere_in_water_um2_per_um3": {"400 to 700 nm": 20, "700 to 1350 nm": 5.5}, "mean_interband_ε2_from_800_to_2500_nm": 33}, "ground_state": {"method": "r²SCAN", "program": "dft", "energy_above_hull_meV_per_atom": 24, "magnetic_order": "none"}, "notes_on_the_results": {"notes": ["The free electrons' plasma energy is 4.52 eV (5.0 across c and 3.5 along c). The plasmon is given for light polarised across c, where the crystal conducts best. That polarisation's ε₁ first rises through zero at 3.49 eV, but with an ε₂ of 7.5 that is too damped to count as a plasmon. The lowest zero that is sharp, or has little loss, is the plasmon at 15.39 eV.", "For light polarised across c, the ε₂ of the transitions between bands is already over 1 at 0.3 eV, the lowest energy that is looked at, so no onset is given. A clear window, in which it stays under 1 just above the plasmon, is looked for only where the plasmon lies under 5 eV.", "At 633 nm, by axis, ε is −6.3 + 16i across c and −2.2 + 11i along c. Depending on the polarisation, it reflects 59% across c and 48% along c, a contrast of 11 points.", "The absorption of a small sphere of it in water has no strong, clear peak between 0.5 and 5 eV, but rises to 52 μm² per μm³ by 5 eV. The sphere's plasmon needs ε₁ near −3.5 and a small ε₂.", "From 4.35 eV to 6.10 eV, ε₁ is negative for one polarisation and positive for another, and that is the widest of several such stretches. But to count as hyperbolic it has to be larger in size than ε₂ in both, and no such range is 0.05 eV wide. Within that stretch it comes nearest at 5.52 eV, where ε is 1.3 + 7.2i across c and −2.6 + 7.8i along c."]}, "run_times": {"this_property": ["r²SCAN single point with independent-particle optics (10 atoms, 384 k-points, 192-point k-mesh for the optics, 159 bands, k·p interpolation between the k-points): 95 s on 4 vCPUs (AMD EPYC)."]}}